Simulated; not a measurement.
{"formula": "RbAgZrSe2S", "space_group": "P2_1/m", "property": "spin–orbit splittings at the band edges", "method": {"name": "r²SCAN with spin–orbit coupling", "program": "dft", "known_error": "In our tests on 11 semiconductors with no atom heavier than tellurium, r²SCAN's split-off energies were typically 5% under the measured ones (in Carrier and Wei, arXiv:cond-mat/0403409), while its gaps are usually too narrow, and its spin splittings have had only one test against measurement (Sakano et al., arXiv:1205.3005)."}, "notes": ["The bands, and so the gap, were made self-consistent with spin–orbit coupling, with no atom moved.", "The crystal has an inversion, which with time reversal keeps every level twofold, so no band's spins are split.", "Coordinates of k are in the reciprocal axes of the conventional cell.", "The remaining notes are on the crystal's structure and ground state.", "r²SCAN+rVV10 puts Cu's and Ag's filled d levels too high, so such a compound's gap is typically 0.6 to 1.1 eV too narrow, and can close."], "structure": {"cell": {"a": 8.442, "b": 3.93, "c": 9.914, "beta": 111.04}, "sites": [["Rb", "2e", 0.2439, 0.25, 0.2256], ["Ag", "2e", 0.4283, 0.25, 0.8937], ["Zr", "2e", 0.8174, 0.25, 0.3487], ["Se", "2e", 0.3931, 0.25, 0.6228], ["Se", "2e", 0.7696, 0.25, 0.069], ["S", "2e", 0.9693, 0.25, 0.6291]], "relaxed_in": "r²SCAN+rVV10", "starting_structure": "a calculated one from the Open Quantum Materials Database"}, "values": {"r²SCAN_gap_without_the_coupling_eV": 0.7, "r²SCAN_gap_with_the_coupling_eV": 0.69, "valence_top_at": "Γ", "conduction_bottom_at": "zone-boundary point k = (0, 0, 0.5)", "valence_spin_splitting_meV": 0, "valence_spin_splitting_coefficient_α_eV_Å": 0, "conduction_spin_splitting_meV": 0, "conduction_spin_splitting_coefficient_α_eV_Å": 0}, "ground_state": {"method": "r²SCAN+rVV10", "program": "dft", "energy_above_hull_meV_per_atom": 0, "magnetic_order": "none"}, "notes_on_the_results": {"notes": ["Without the coupling, neither edge is a threefold level that lies clear of the other bands, so no split-off energy is given."]}, "run_times": {"this_property": ["r²SCAN single point, 2 runs (12 atoms): 11 s (36 k-points) and 25 s (120 k-points) on 4 vCPUs (Intel Xeon).", "r²SCAN single point with band energies (12 atoms, 72 k-points, bands at 142 k-points): 11 s on 16 vCPUs (AMD EPYC).", "r²SCAN single point with band energies (12 atoms, 72 k-points, bands at 30 k-points): 17 s on 4 vCPUs (Intel Xeon).", "r²SCAN+SOC single point with band energies (12 atoms, 48 k-points, with a search for the band edges over many further k-points): 17 s on 16 vCPUs (AMD EPYC).", "Together these used 11 vCPU-minutes."]}}